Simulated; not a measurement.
{"formula": "BiOCl", "space_group": "P4/nmm", "property": "relaxed structure and ground state", "method": {"name": "r²SCAN+D4", "program": "dft", "in_general": "The crystal is relaxed with density functional theory in a plane-wave PAW code, using r²SCAN+D4, with spin. That is r²SCAN, a meta-GGA functional, with the D4 correction for dispersion forces. DFT starts from a learned potential's guess (PET-MAD or PET-OMat) where that lies near the starting structure, and from the starting structure too where the guess goes far. A few collinear magnetic orders are tried wherever a moment survives, and the relaxation keeps the starting symmetry unless such an order lowers it. All this is at 0 K, for perfectly ordered crystals, without zero-point energy, spin–orbit coupling or a Hubbard U. D4 adds an attraction between pairs of atoms, whose strength goes by their elements, their numbers of neighbours and their estimated charges, and a term for triples. For many elements the pairs' strength can change abruptly with the number of neighbours, which put steps of up to 40 meV per atom in the energies of their measured crystals as we scaled the cells. Such steps turned up with Be, Na, Mg, K, Ca, Cr, Mn, Fe, Co, Ni, Rb, Sr, Tc, Ru, Pd, In, Sn, Cs, Ba, Eu, Re, Os, Tl and Pb, though seldom with some of them. Smaller ones, of up to about 7 meV per atom, also turned up with some of the other elements, most often Mo and W.", "caveats": ["Spin–orbit coupling, which is left out, may narrow this gap. In our tests on 266 insulators with bismuth, pooled over methods from PBE and r²SCAN to hybrids and G₀W₀, it took 0.45 eV off the gap in the median, and up to 1.7."]}, "structure": {"origin_choice": 2, "cell": {"a": 3.888, "c": 7.43}, "sites": [["Bi", "2c", 0.25, 0.25, 0.1688], ["O", "2a", 0.75, 0.25, 0], ["Cl", "2c", 0.25, 0.25, 0.6507]], "relaxed_in": "r²SCAN+D4", "starting_structure": "a measured one from the Crystallography Open Database", "before_relaxation": {"space_group": "P4/nmm", "origin_choice": 2, "cell": {"a": 3.886, "c": 7.349}, "sites": [["Bi", "2c", 0.25, 0.25, 0.171], ["O", "2a", 0.75, 0.25, 0], ["Cl", "2c", 0.25, 0.25, 0.6472]]}}, "values": {"volume_Å3_per_atom": 18.72, "density_g_per_cm3": 7.7, "formation_energy_eV_per_atom": -1.479, "band_gap_eV": 3.01, "least_direct_gap_eV": 3.46, "magnetic_order": "none"}, "measured": ["Measured at an unlisted temperature: a = 3.886 Å and c = 7.349 Å (Biswas et al., Crystal Growth & Design, 2013; COD 4509949). The relaxed volume is 1.2% larger. In the measured cell, the relaxed fractional coordinates put every atom within 0.03 Å of its measured place."], "notes_on_the_results": {"notes": ["Relaxed BiOCl: space group P4/nmm, 6 atoms in the primitive cell, 18.72 Å³ per atom, 7.70 g/cm³", "Neighbours: Bi has 4 O at 2.31 Å and 5 Cl (4 at 3.06 and 1 at 3.58 Å) [1 more Cl at 3.85 Å]. O has 4 Bi at 2.31 Å. Cl has 5 Bi (4 at 3.06 and 1 at 3.58 Å). The shortest Bi–Bi distance is 3.72 Å.", "The strongest bonds, judged by their lengths, form layers, and the shortest contact between those is Cl–Cl at 3.55 Å.", "Formation energy: −1.479 eV per atom, from rhombohedral Bi (space group R-3m), O₂ molecules and Cl₂ molecules.", "Magnetism: no moments survive from a start with parallel spins.", "Band gap (r²SCAN+D4): 3.01 eV, indirect, from a point near k = (0.41, 0, 0.48) to Z. The least direct gap is 3.46 eV, at Z. Spin–orbit coupling, which is left out, may narrow this gap. In our tests on 266 insulators with bismuth, pooled over methods from PBE and r²SCAN to hybrids and G₀W₀, it took 0.45 eV off the gap in the median, and up to 1.7. Here k is in the reciprocal axes of the conventional cell."]}, "run_times": {"this_calculation": ["r²SCAN+D4 single point (6 atoms, 72 k-points, spin-polarised): 5 s on 4 vCPUs (AMD EPYC 9R45).", "r²SCAN+D4 relaxation (6 atoms, 72 k-points, 7 steps): 9 s on 4 vCPUs (Intel Xeon 6975P-C).", "r²SCAN+D4 relaxation (6 atoms, 384 k-points, 2 steps): 3 s on 16 vCPUs (Intel Xeon).", "r²SCAN+D4 single point with band energies, 4 runs (6 atoms, 72 k-points): from 2 s (bands at 51 k-points) to 4 s (bands at 10 k-points) on 4 vCPUs, summing to 14 s.", "Together these used 2.7 vCPU-minutes."]}}